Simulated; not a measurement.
{"formula": "AgPtTe4", "space_group": "C2/m", "property": "orbital make-up of the electronic states", "method": {"name": "r²SCAN+rVV10, with Löwdin's projections of the states", "program": "our DFT code", "known_error": "In our tests on 61 crystals, our DFT code and VASP agreed within 0.05 eV on a centre and 1 point on a share nine times in ten, but another choice of orbitals often changes a share by 10 to 60% of itself, and typically moves a centre by 0.1 eV, or by 0.3 for an early metal's d and 0.7 for a metal's p."}, "notes": ["Our DFT code projects the states on free atoms' orbitals, made orthogonal by Löwdin's method, and our own script averages over energy, so counts and shares are approximate.", "A shell's centre is the mean energy of the middle 80% of its filled states, over all its element's atoms, and its marks are the means around their 10% and 90% points. Its count includes its share of the bonds, so a formally empty shell has one too.", "Energies are from the Fermi level, and states are counted down to −12 eV, or −17 for Te 5s and Te 5p. A shell may have gaps between its marks, so its centre is a mean and needn't be a level. Weight in a distant band can pull a mark far out, and the centre too.", "Densities of states are of both spins, and are converged to about 5%, except beside narrow peaks and in dips. Those at the Fermi level are averaged over about 0.1 eV, so beside a steep edge they take in its tail.", "The rest of the states lies in shells that aren't named, such as most elements' outer s, or in no orbital, as between the atoms. Most metals' empty p shells aren't projected on, so their neighbours' counts and shares take in part of that weight.", "These states are calculated without spin–orbit coupling, which would split Pt 5d and Te 5p."], "values": {"filled_shells": {"Ag 4d": {"electrons_per_atom": 9.7, "centre_eV": -5.01, "lower_mark_eV": -5.9, "upper_mark_eV": -3.7}, "Pt 5d": {"electrons_per_atom": 8.8, "centre_eV": -4.11, "lower_mark_eV": -5.8, "upper_mark_eV": -2.2}, "Te 5s": {"electrons_per_atom": 1.9, "centre_eV": -11.69, "lower_mark_eV": -13.1, "upper_mark_eV": -6.7}, "Te 5p": {"electrons_per_atom": 4.2, "centre_eV": -3.46, "lower_mark_eV": -6.2, "upper_mark_eV": -0.8}}, "states_at_the_fermi_level_per_eV_per_atom": 0.44, "mean_states_per_eV_per_atom_in_ranges_from_the_fermi_level": {"−1.5 to 0 eV": 0.48, "−0.3 to 0 eV": 0.42, "0 to 0.3 eV": 0.41, "0 to 1.5 eV": 0.5}, "shares_at_the_fermi_level_percent": {"Te 5p": 77, "Pt 5d": 8, "Ag 4d": 5, "Te 5s": 3, "the rest": 6}, "states_at_the_fermi_level_per_eV_per_atom_of_its_element": {"Ag 4d": 0.13, "Pt 5d": 0.21, "Te 5s": 0.021, "Te 5p": 0.51}}, "structure": {"cell": {"a": 12.618, "b": 4.063, "c": 7.256, "beta": 124.18}, "sites": [["Ag", "2a", 0, 0, 0], ["Pt", "2d", 0, 0.5, 0.5], ["Te", "4i", 0.1302, 0, 0.7875], ["Te", "4i", 0.3555, 0, 0.6672]], "relaxed_in": "r²SCAN+rVV10", "starting_structure": "a calculated one from the Alexandria database"}, "ground_state": {"method": "r²SCAN+rVV10", "program": "our DFT code", "energy_above_hull_meV_per_atom": 30, "magnetic_order": "none"}, "notes_on_the_results": {"notes": ["Within 1.5 eV of the Fermi level the density of states, per eV and atom and averaged over about 0.1 eV, is highest (0.66) at the lower end of that range. Within 1.5 eV of the Fermi level it is lowest (0.39) at −0.80 eV."]}, "run_times": {"this_property": ["Our DFT code, r²SCAN+rVV10 single point with density of states (6 atoms, 10×10×10 k-mesh, 19×19×19 k-mesh for the density of states): 91 s on 16 vCPUs (Intel Xeon)."]}}